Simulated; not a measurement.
{"formula": "Nd2Ti2O7", "space_group": "P2_1", "property": "the electronic and static permittivities, Born charges and optical vibrations at Γ", "method": {"name": "the dielectric response, starting from the crystal as relaxed in BLYP", "program": "our DFT code", "run_in": "BLYP", "as_run": ["Our DFT code calculated the response to a field and the vibrations at Γ by perturbation theory in BLYP, for the relaxed crystal."], "by_quantity": ["birefringence: BLYP, of the electrons alone, at long wavelengths; in size", "refractive index: BLYP, of the electrons alone, at long wavelengths"], "in_general": "Perturbation theory gives the electronic permittivity and, except in most magnets, the Born charges. Where it can't take the ground state's functional, another stands in. Harmonic vibrations give the ions' part. Against measurements, r²SCAN's electronic permittivity was typically 5% off (HSE06's 2%), at worst 31% high or 66% low, and the top frequency 3%. Across 120 crystals, r²SCAN's static permittivity was typically 4% off below 20, and 21% above. Our DFT code gives the electrons' response and force constants. A repeat uses VASP. Our own scripts take slopes where runs give only forces or Berry phases, impose symmetry and sum rules, find the modes, and apply Gonze and Lee's formulas.", "caveats": ["Our PAW files hold the 4f electrons of Nd in the core, as those of a trivalent ion, so its 4f moments and levels are left out unless a method treats that shell by name."]}, "notes": ["Our DFT code calculated the response to a field and the vibrations at Γ by perturbation theory in BLYP, for the relaxed crystal."], "values": {"electronic_permittivity": 5.24, "static_permittivity": 41.1, "refractive_index": 2.29, "birefringence": 0.136, "lowest_optical_vibration_at_Γ_in_cm⁻¹": 51, "highest_vibration_at_Γ_without_the_longitudinal_shift_in_cm⁻¹": 774, "highest_vibration_at_Γ_with_the_longitudinal_shift_in_cm⁻¹": 806}, "structure": {"cell": {"a": 7.729, "b": 5.601, "c": 13.569, "beta": 98.33}, "sites": [["Nd", "2a", 0.1451, 0, 0.0677], ["Nd", "2a", 0.2322, 0.6127, 0.4207], ["Nd", "2a", 0.2834, 0.1261, 0.6276], ["Nd", "2a", 0.3512, 0.5723, 0.8825], ["Ti", "2a", 0.0331, 0.6053, 0.6265], ["Ti", "2a", 0.0677, 0.0695, 0.8212], ["Ti", "2a", 0.4131, 0.56, 0.1732], ["Ti", "2a", 0.4694, 0.1072, 0.3705], ["O", "2a", 0.017, 0.9332, 0.6824], ["O", "2a", 0.0499, 0.3602, 0.5272], ["O", "2a", 0.0751, 0.8045, 0.9042], ["O", "2a", 0.1205, 0.4214, 0.7316], ["O", "2a", 0.1321, 0.2858, 0.9272], ["O", "2a", 0.1722, 0.6683, 0.1874], ["O", "2a", 0.2209, 0.0517, 0.3844], ["O", "2a", 0.2737, 0.7127, 0.5952], ["O", "2a", 0.3286, 0.0082, 0.8062], ["O", "2a", 0.3702, 0.2792, 0.1143], ["O", "2a", 0.4111, 0.7685, 0.0594], ["O", "2a", 0.4267, 0.4344, 0.3195], ["O", "2a", 0.4646, 0.3616, 0.5293], ["O", "2a", 0.4945, 0.4227, 0.734]], "relaxed_in": "BLYP", "starting_structure": "a measured one from the Crystallography Open Database"}, "notes_on_the_results": {"notes": ["Electronic permittivity ε∞, with the ions held: 5.31 along b, and from 4.90 to 5.52 in the plane of a and c, with a mean of 5.24. Well below the gap and above the vibrations, the mean gives a refractive index of 2.290, and the birefringence is 0.136.", "Born charges in e, as means over directions, with their range over an element's sites: Nd +3.87 to +4.32, Ti +5.06 to +5.42, O −2.90 to −2.37.", "Static permittivity, with the ions free and the cell held: 31.7 along b, and from 24.1 to 67.4 in the plane of a and c, with a mean of 41.1. Of the 35.8 that the ions add to the mean, 5.37 comes from the vibration at 187 cm⁻¹ (kinetic energy 63% O, 23% Ti and 15% Nd) and 3.44 from that at 113 cm⁻¹ (54% Nd and 39% Ti). The lowest vibration that adds 0.1 or more is at 51 cm⁻¹ (72% Nd, 16% Ti and 13% O), and adds 1.70. The polar vibrations' mean frequency, weighted by what each adds and taken over inverse squares, is 123 cm⁻¹.", "Optical vibrations at Γ, without the longitudinal shift, run from 51 to 774 cm⁻¹, and number 129. The lowest one's kinetic energy is 72% Nd, 16% Ti and 13% O, and the highest one's 85% O and 15% Ti. With the field that a long polar wave brings, the highest frequency in any direction is 806 cm⁻¹."]}, "run_times": {"this_calculation": ["Our DFT code, BLYP DFPT Γ-point phonons, permittivity and Born charges with their ground state (44 atoms, 18 k-points, 144-point k-mesh for the field's response in a reduced basis): 63 min on 16 vCPUs (AMD EPYC)."]}}